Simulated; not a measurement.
{"formula": "AsTeS2", "space_group": "P1", "property": "surface energy and band edges", "of": {"face": "(1 1 0)", "terminations": ["S, with S at 0.50 Å and TeS at 0.80 Å beneath it as cut", "S, with Te at 1.27 Å beneath it as cut"]}, "method": {"name": "r²SCAN+rVV10 on a slab", "program": "dft"}, "notes": ["The cut breaks 1.7 As–S (2.29 Å) bonds per nm², for the two new faces together.", "The slab's two sides differ, so its energy and stress are their means, and any pair of numbers is in the order of the terminations.", "The slab is bare and stoichiometric. A learned potential (PET-OMat) chose its cut.", "The values leave out spin–orbit coupling.", "The remaining notes are on the crystal's structure and ground state.", "Without spin–orbit coupling, a narrow gap in r²SCAN+rVV10 of a compound of Sb, Te, Hg or Tl can be too wide as well as too narrow."], "caution": "Some of these results are doubtful; see the notes after them.", "values": {"mean_surface_energy_J_per_m2": null, "ionisation_energy_eV": null, "electron_affinity_eV": null}, "structure": {"cell": {"a": 4.69, "b": 5.939, "c": 8.719, "alpha": 89.66, "beta": 103.19, "gamma": 80.17}, "sites": [["As", "1a", 0, 0, 0], ["As", "1a", 0.5466, 0.5729, 0.9032], ["Te", "1a", 0.1505, 0.0388, 0.4336], ["Te", "1a", 0.3268, 0.5675, 0.4662], ["S", "1a", 0.1591, 0.5255, 0.7042], ["S", "1a", 0.2487, 0.6364, 0.0786], ["S", "1a", 0.58, 0.9339, 0.8266], ["S", "1a", 0.7599, 0.0536, 0.1997]], "relaxed_in": "r²SCAN+rVV10", "starting_structure": "a calculated one from the Alexandria database", "slab": {"atoms": 40, "thickness_A": 19.6, "surface_cell": {"a": 6.91, "b": 8.72, "gamma": 80.8}}}, "ground_state": {"method": "r²SCAN+rVV10", "program": "dft", "energy_above_hull_meV_per_atom": 63, "magnetic_order": "none"}, "notes_on_the_results": {"notes": ["As cut, the slab has an electric field inside, from a polar cut or from charge that passes between its sides, and it wasn't relaxed. Another termination of this face needn't have one. Such a field tilts a slab's levels, and makes its energy depend on its thickness. So its figures are unreliable, and none is given as a value.", "The remaining notes are on the crystal's structure and ground state.", "The crystal's relaxation moved far from the starting structure.", "Started from a learned potential's guess instead, DFT relaxes the crystal into another form, with space group P1 and 29.14 Å³ per atom, which is 13 meV per atom lower, and which the energy above the hull doesn't count."], "on_the_method": {"known_error": "None applies, since it gives no value."}}, "run_times": {"this_property": ["The learned potential PET-OMat, first guess at the structure, which DFT may not use (8 atoms): 16 s on 4 vCPUs (AMD EPYC).", "The learned potential PET-OMat, screening and relaxations of candidate slabs, 3 runs (at most 128 atoms): from 66 s (1 face) to 4.7 min (15 faces) on 16 vCPUs (AMD EPYC), summing to 7.1 min.", "r²SCAN+rVV10 single point, 25 runs: from 7 s (16 atoms, 3×3×3 k-mesh) to 4.0 min (80 atoms, 28 k-points, cell with vacuum) on 16 vCPUs (AMD EPYC), summing to 24 min.", "r²SCAN+rVV10 single point, 3 runs: from 13 s (8 atoms, 63 k-points) to 22 s (24 atoms, 6 k-points, cell with vacuum) on 4 vCPUs (AMD EPYC), summing to 52 s.", "r²SCAN+rVV10 relaxation in a fixed cell, 7 runs (cell with vacuum): from 24 s (32 atoms, 8 k-points, 4 steps) to 3.5 min (80 atoms, 6 k-points, 10 steps) on 16 vCPUs (AMD EPYC), summing to 10 min.", "r²SCAN+rVV10 single point with band energies, 3 runs (cell with vacuum): from 59 s (48 atoms, 9 k-points, bands at 20 k-points) to 4.0 min (80 atoms, 12 k-points, bands at 17 k-points) on 16 vCPUs (AMD EPYC), summing to 6.0 min.", "r²SCAN+rVV10 single point with band energies, 2 runs (8 atoms, bands at 1 k-point): 11 s (32 k-points) and 17 s (72 k-points) on 4 vCPUs (AMD EPYC).", "HSE06 single point with band energies (8 atoms, 72 k-points, bands at 4 k-points): 39 s on 16 vCPUs (AMD EPYC).", "HSE06 single point, 2 runs (cell with vacuum): 49 s (24 atoms, 6 k-points) and 2.5 min (48 atoms, 4 k-points) on 16 vCPUs.", "Together these used 14 vCPU-hours.", "These runs were for 5 cuts of its faces together."]}}